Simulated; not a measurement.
{"material": "Fm-3m LaSe(100) on P4/mmm TaRu(101)", "family": "joints between two conductors", "design": {"substrate": "TaRu", "film": "LaSe", "fit": 1}, "method": "One abrupt interface between two stoichiometric slabs in vacuum, at 0 K, with the film strained to the substrate. Indices are on the axes of each space group's standard setting. Each crystal was relaxed beforehand in r²SCAN+rVV10 in VASP. The learned potential PET-MAD ranked its faces and endings, and with D3 chose the arrangement, and but for magnetic metals and some other magnets set the film's thinning and inner displacements and each slab's far face, which DFT holds as they are. r²SCAN+rVV10 in our DFT code (PAW, 480 eV, dipole correction) relaxed up to 6 Å on each side of the interface, and the same atoms of each slab alone, for up to three pairs of endings. The values are those of the pair with the highest work of separation less the cost of its two cuts, which is the potential's less what the bare slabs gain in DFT.", "check_against_measurements": {"summary": "The works were compared with published values for 30 pairs. The 6 pairs of solid elements, whose values rest on estimated surface energies, were 0.27 J/m² off (root mean square), but the 24 of a metal on a carbide, nitride or boride, mostly measured as liquid drops and then raised by 28% (the median by which the solid metals' calculated surface energies exceed their liquids' measured surface tensions), were 1.3 J/m² too high on average, and their differences hardly beat predicting none (1.15 against 1.26 J/m²). The work functions of 41 faces, nearly all of elements, were 0.31 eV off, and 0.11 eV too low on average. Works between other compounds, and the distance, are unchecked. About a fifth of the library was added after this comparison: most of its magnets, ordered alloys and semimetals, every crystal of over 24 atoms, and those with Pr, Nd or a noble gas.", "properties": {"work of separation": {"bar": "missed, with an error in a change of 1.18 J/m², against a bar of 0.45 and 1.44 for predicting no change", "least_change_taken_as_resolved": "1.45 J/m²"}, "contact potential": {"bar": "missed, with an error in a change of 0.41 eV, against a bar of 0.30 and 0.82 for predicting no change", "least_change_taken_as_resolved": "0.45 eV"}}}, "warnings": ["Nothing tests how far the two crystals would react in time, or whether this interface could be grown. Other faces, endings or oxygen contents can give very different values."], "substrate": {"formula": "TaRu", "space_group": "P4/mmm", "lattice_lengths_A": [3.042, 3.042, 3.378], "face": "(101)", "cells_in_the_ending": 1, "outer_planes_before_relaxing": "TaRu, TaRu at 2.3 Å", "on_the_relaxed_bare_face": "each element's outermost atom lies at a depth of 0.0 Å for Ta and 0.2 Å for Ru", "bare_work_function_eV": 4.69}, "film": {"formula": "LaSe", "space_group": "Fm-3m", "lattice_lengths_A": [6.083, 6.083, 6.083], "face": "(100)", "cells_in_the_ending": 1, "outer_planes_before_relaxing": "LaSe, LaSe at 3.0 Å", "on_the_relaxed_bare_face": "each element's outermost atom lies at a depth of 0.0 Å for Se and 0.3 Å for La", "note": "The lattice lengths are the unstrained crystal's, and the bare levels the strained film's.", "bare_work_function_eV": 2.28}, "fit": "3 cells of LaSe(100) on 4 of TaRu(101), with [001] along [010], in 55.3 Å² and 72 atoms; the film is strained by +0.0% and −0.4% in the plane and +0.2% along its normal", "values": {"work_of_separation_J_per_m2": 1.96, "shortest_distance_across_A": 2.74, "contact_potential_eV": -2.41}, "standard_errors": {}, "definitions": {"work_of_separation_J_per_m2": "The energy to part the interface into two relaxed slabs, with the film still strained.", "shortest_distance_across_A": "The shortest distance between an atom of the substrate and one of the film.", "contact_potential_eV": "The film's work function less the substrate's, on the bare faces that join."}, "search": ["the learned potential PET-MAD, with D3's dispersion, relaxed 32 placings, and has a work of separation of 2.10 J/m² for this one", "TaRu ends, before relaxing and in one cell of its face, in TaRu, TaRu at 2.3 Å", "LaSe ends, before relaxing and in one cell of its face, in LaSe, LaSe at 3.0 Å"], "other_endings": [], "bonding": "shortest distance across 2.74 Å (Se–Ta, the film's atom first); contacts within 1.17 times their covalent radii and 0.7 Å of both atoms' shortest: Se–Ta 5.4 per nm² at 2.74–3.20 Å, La–Ta 5.4 per nm² at 2.94–3.19 Å, La–Ru 7.2 per nm² at 3.26–3.28 Å", "structure": {"cell_A": [[-6.084, 0.0, 0.0], [-3.042, -9.092, 0.0], [0.0, 0.0, 38.4]], "symbols": "Ta Ru Ta Ru Ta Ru Ta Ru Ta Ru Ta Ru Ta Ru Ta Ru Ta Ru Ta Ru Ta Ru Ta Ru Ta Ru Ta Ru Ta Ru Ta Ru Ta Ru Ta Ru Ta Ru Ta Ru Ta Ru Ta Ru Ta Ru Ta Ru La Se La Se La Se La Se La Se La Se La Se La Se La Se La Se La Se La Se", "substrate_atoms": 48, "positions_from_the_learned_potential_A": [[-6.08, -1.51, 7.47], [-4.56, -3.78, 7.68], [-6.08, -3.78, 9.72], [-4.56, -1.5, 9.74], [-6.08, -1.56, 12.0], [-4.56, -3.83, 12.0], [-6.08, -3.94, 14.35], [-4.57, -1.62, 14.13], [-6.09, -2.15, 16.55], [-4.57, -4.47, 16.67], [-6.09, -4.64, 18.92], [-4.6, -2.17, 18.63], [-3.04, -1.51, 7.47], [-1.52, -3.78, 7.68], [-3.04, -3.78, 9.72], [-1.52, -1.5, 9.74], [-3.04, -1.56, 12.0], [-1.52, -3.83, 12.0], [-3.04, -3.94, 14.34], [-1.51, -1.62, 14.13], [-3.04, -2.15, 16.46], [-1.53, -4.47, 16.67], [-3.05, -4.23, 18.94], [-1.49, -2.18, 18.63], [-6.08, -6.05, 7.47], [-4.56, -8.32, 7.68], [-6.08, -8.33, 9.72], [-4.56, -6.05, 9.74], [-6.08, -6.11, 12.0], [-4.56, -8.38, 12.0], [-6.08, -8.49, 14.33], [-4.57, -6.16, 14.15], [-6.09, -6.64, 16.47], [-4.52, -9.01, 16.56], [-6.08, -8.98, 18.56], [-4.54, -6.74, 18.63], [-3.04, -6.05, 7.47], [-7.6, -8.32, 7.68], [-3.04, -8.33, 9.72], [-7.61, -6.05, 9.74], [-3.04, -6.11, 12.0], [-7.6, -8.38, 12.0], [-3.04, -8.47, 14.31], [-7.61, -6.16, 14.15], [-3.05, -6.67, 16.56], [-7.66, -9.01, 16.57], [-3.04, -9.0, 19.08], [-7.64, -6.75, 18.63], [-3.04, -2.94, 30.63], [-6.08, -2.94, 30.93], [-6.07, -2.95, 27.77], [-3.03, -2.95, 27.73], [-3.03, -2.96, 24.74], [-6.08, -2.94, 24.68], [-6.08, -2.85, 21.48], [-3.04, -3.06, 21.74], [-6.08, -5.98, 30.63], [-3.04, -5.98, 30.93], [-3.03, -5.98, 27.77], [-6.08, -5.98, 27.73], [-6.08, -5.97, 24.75], [-3.03, -5.99, 24.68], [-3.03, -6.08, 21.48], [-6.07, -5.88, 21.74], [-3.04, -9.01, 30.63], [-6.08, -9.01, 30.93], [-6.07, -9.01, 27.77], [-3.03, -9.01, 27.73], [-3.03, -9.01, 24.77], [-6.08, -9.01, 24.64], [-6.08, -9.01, 21.44], [-3.04, -9.01, 21.77]], "relaxed_positions_A": [[-6.08, -1.51, 7.47], [-4.56, -3.78, 7.68], [-6.08, -3.78, 9.72], [-4.56, -1.5, 9.74], [-6.08, -1.56, 12.0], [-4.56, -3.83, 12.0], [-6.09, -3.93, 14.36], [-4.56, -1.61, 14.1], [-6.08, -2.16, 16.54], [-4.56, -4.46, 16.67], [-6.08, -4.6, 18.87], [-4.6, -2.17, 18.67], [-3.04, -1.51, 7.47], [-1.52, -3.78, 7.68], [-3.04, -3.78, 9.72], [-1.52, -1.5, 9.74], [-3.04, -1.56, 12.0], [-1.52, -3.83, 12.0], [-3.05, -3.93, 14.36], [-1.52, -1.61, 14.1], [-3.04, -2.14, 16.45], [-1.52, -4.46, 16.67], [-3.04, -4.27, 18.84], [-1.48, -2.17, 18.67], [-6.08, -6.05, 7.47], [-4.56, -8.32, 7.68], [-6.08, -8.33, 9.72], [-4.56, -6.05, 9.74], [-6.08, -6.11, 12.0], [-4.56, -8.38, 12.0], [-6.09, -8.48, 14.34], [-4.56, -6.15, 14.12], [-6.08, -6.65, 16.46], [-4.51, -9.0, 16.61], [-6.08, -8.99, 18.57], [-4.53, -6.74, 18.66], [-3.04, -6.05, 7.47], [-7.6, -8.32, 7.68], [-3.04, -8.33, 9.72], [-7.61, -6.05, 9.74], [-3.04, -6.11, 12.0], [-7.6, -8.38, 12.0], [-3.05, -8.47, 14.34], [-7.6, -6.15, 14.11], [-3.03, -6.68, 16.53], [-7.65, -9.01, 16.61], [-3.04, -8.97, 19.05], [-7.63, -6.74, 18.66], [-3.05, -2.91, 30.66], [-6.09, -2.91, 30.96], [-6.09, -2.92, 27.81], [-3.05, -2.92, 27.76], [-3.05, -2.93, 24.77], [-6.09, -2.92, 24.69], [-6.09, -2.81, 21.51], [-3.05, -3.02, 21.79], [-6.09, -5.94, 30.66], [-3.05, -5.94, 30.96], [-3.05, -5.95, 27.81], [-6.09, -5.95, 27.76], [-6.09, -5.94, 24.76], [-3.05, -5.95, 24.69], [-3.06, -6.05, 21.49], [-6.1, -5.84, 21.77], [-3.05, -8.97, 30.66], [-6.09, -8.97, 30.96], [-6.09, -8.98, 27.81], [-3.05, -8.98, 27.76], [-3.05, -8.98, 24.79], [-6.09, -8.98, 24.63], [-6.09, -8.98, 21.51], [-3.05, -8.98, 21.79]], "largest_force_eV_per_A": 0.01}, "run_times": ["structure search with the learned potential PET-MAD and D3 (72 atoms): 105 s on 16 vCPUs (AMD EPYC).", "r²SCAN+rVV10 relaxation of a slab in our DFT code, 3 runs (24 to 72 atoms): 38 to 347 s each on 16 vCPUs (AMD EPYC).", "r²SCAN+rVV10 single point of a slab in our DFT code, 3 runs (24 to 72 atoms): 14 to 179 s each on 16 vCPUs (AMD EPYC)."]}